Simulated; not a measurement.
{"formula": "Cu3SbSe4", "space_group": "I-42m", "property": "a U for most anions' p and metals' d shells, and the gap", "method": {"name": "ACBN0, starting from the crystal as relaxed in HSE06", "program": "Octopus 16.4; Quantum ESPRESSO 7.5", "run_in": "PBEsol+U by ACBN0", "as_run": ["Octopus calculated a U, less its J, for each shell below, from its own orbitals and occupations by ACBN0, self-consistently in PBEsol, without spin or spin–orbit coupling and with no atom moved."], "by_quantity": ["band gap: PBEsol with ACBN0's U's"], "in_general": "ACBN0 gives most anions' p shells and most metals' filled or filling d shells a U, from their Hartree–Fock energy, self-consistently in PBEsol without spin–orbit coupling. Its orbitals aren't orthogonalised, which can change gaps by 1 eV. A magnet starts from its ground state's order, and its orbitals' states aren't searched. On 67 crystals, four magnetic, our tests missed measured gaps by 0.5 eV on average, and by up to 2.4. Octopus calculates the U's and the bands, and Quantum ESPRESSO checks the gap with the same U's. Our own scripts read the gaps from them."}, "notes": ["Octopus calculated a U, less its J, for each shell below, from its own orbitals and occupations by ACBN0, self-consistently in PBEsol, without spin or spin–orbit coupling and with no atom moved.", "The band edges were sought on the k-mesh, and at the ground state's own edges and nearest valleys."], "caution": "Some of these results are doubtful; see the notes after them.", "values": {"band_gap_by_ACBN0_in_eV": 0, "mean_U_of_the_most_electronegative_anion's_p_shell_by_ACBN0_in_eV": null}, "structure": {"cell": {"a": 5.689, "c": 11.341}, "sites": [["Cu", "2a", 0, 0, 0], ["Cu", "4d", 0, 0.5, 0.25], ["Sb", "2b", 0, 0, 0.5], ["Se", "8i", 0.2432, 0.2432, 0.1306]], "relaxed_in": "HSE06", "starting_structure": "a measured one from the Crystallography Open Database"}, "notes_on_the_results": {"notes": ["Warning: the run was set up for an insulator, so the U's of this metallic state are not settled.", "Hubbard U: Cu1 3d 8.47, Cu2 3d 8.36, Sb 4d 18.26 and Se 4p 1.52 eV. No other shell gets one. A state counts towards a U by its share on that shell, so the U is smaller, often by half, where the shell's band mixes with another.", "Band gap: those U's give none (Quantum ESPRESSO, which checks it, gives none). In plain PBEsol, on the same structure, there is no gap."], "on_the_method": {"caveats": ["Warning: the run was set up for an insulator, so the U's of this metallic state are not settled."]}}, "run_times": {"this_calculation": ["Octopus, PBEsol ACBN0 self-consistent DFT+U ground state with a second run without U (8 atoms, 32 k-points, 42×34×42 real-space grid): 23 min on 16 vCPUs (AMD EPYC)."]}}